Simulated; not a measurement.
{"property": "capture of carriers at a defect's level", "host": "monoclinic HfO₂", "formula": "HfO2", "space_group": "P2_1/c", "defect": "F on a site of O next to an interstitial H", "symbol": "F_O–H_i", "level": "(0/-1)", "lies_on": "site 2 of O's 2 kinds (3 Hf at a mean 2.08 Å in the crystal)", "series": ["Capture at the levels of F_O–H_i in monoclinic HfO₂", "Capture at the (0/-1) level of F_O in monoclinic HfO₂, alone and with a neighbouring defect", "Capture at the (0/-1) level of H_i in monoclinic HfO₂, alone and with a neighbouring defect"], "method": "Every value is calculated by DFT, and not measured, in our plane-wave PAW DFT code. Each is under its method's name: the screened hybrid HSE06; DD-r²SCAN, which is r²SCAN with a share of 1/ε∞ = 0.22 of unscreened exact exchange; the middle-range hybrid HISS; or plain r²SCAN, whose gap is too narrow. The cell has 144 sites, on r²SCAN's lattice, with one mean-value k-point and smooth cutoffs centred on 510 eV (HSE06 and HISS) and 570 eV (DD-r²SCAN and r²SCAN). Each charge's start came from a search of many sites, shapes and spins in r²SCAN and HSE06, on an earlier build. HSE06 relaxed those starts. To find two states that a downhill path joins, one charge's structure is then given the other charge and relaxed. Each method relaxed both states at those spins, and followed each along the line through the minima, with closed shells kept unpolarised. Lower electronic states were searched for at both minima's structures, and not at the other points. The points take a looser SCF tolerance than the default, which moved a test's energy by under 0.2 meV. Where the carrier leaves its orbital on the defect, the difference of the two curves is extended as a straight line. Levels have Kumagai and Oba's correction (Phys. Rev. B 89, 195205), and count from that method's own band edges. The ions beyond the cell are added, as a second vibration that a point charge displaces, to the relaxation energies, Huang–Rhys factors, light, barriers and cross-sections. Cross-sections follow Alkauskas, Yan and Van de Walle (Phys. Rev. B 90, 075202), on each method's anharmonic curves. All take HSE06's electron–phonon coupling with the bands within 26 meV of the edge, uncorrected for the cell's charge, and a point charge's Sommerfeld factor at HSE06's harmonic mean mass. That analysis is by our own code. There is no spin–orbit coupling, dispersion term, vibrational entropy or narrowing of the gap by vibrations.", "lab_check": {"result": "This kind missed most of the marks that were set before it was compared with measurements. Only its levels passed. The figures are HSE06's, mostly for Si, Ge and GaN, and no gate oxide or silicon nitride was checked.", "levels": "Passed in HSE06 and DD-r²SCAN, and missed in the other two. 55 of 57 were found, and missed by 0.13 eV on average (10% of the gap), and by up to 0.67. DD-r²SCAN's missed by 0.13, HISS's by 0.18 and r²SCAN's by 0.28. Differences within a host missed by 0.14 eV, which is 90% of their mean size, though those over 0.2 eV had the right sign in 93% of pairs. The only three in oxides (Ga₂O₃ and ZnO) were all about 0.4 eV too shallow (34 to 71% of their depth). HSE06's gaps of GaN and AlN are 8% too narrow, and the other hybrids' 5 to 16% too wide. Oxides' gaps may be further off.", "relaxation_energies": "Missed. 20 were too large by 0.17 eV on average (53% of the measured mean), as an offset and not a factor, and the other hybrids' were larger still. In GaN about 0.07 eV of that comes from how the measured ones are defined. Changes within a host were good to 28%, and those over 0.1 eV had the right sign in 96% of pairs. Ten phonon energies were 37% too low, largely as they leave out the ions beyond the cell.", "light": "Missed. All 16 energies were too low, by 0.45 eV on average (17%; DD-r²SCAN's missed by 12% and HISS's by 11%) and by up to 1.3 in ZnO, though changes over 0.2 eV within a host all had the right sign. Ten widths in GaN were within 11% on average, but their order was unreliable.", "cross_sections": "Missed badly. 30 of 44 got a value. The 16 that release under three times their relaxation energy were off by a median factor of 10, and by up to 10⁵. The other 14 were off by a median factor of about 6,000, and by up to 10¹⁰ or more, nearly all too low, as were all 7 at attractive centres.", "barriers": "Missed. The cross-sections' own had a value for only 11, which missed by 0.02 eV on average, or as much as their size. Of the 16 classical barriers on the curves, 8 were under 0.1 eV, and the rest were 0.12 to 2.3 eV. So a high barrier or a small cross-section here doesn't show that the real capture is slow."}, "known_error": "A random sample, of 69 levels of 25 defects, was repeated in HSE06 in a cell about twice as large, at one k-point. In gaps over 2 eV the levels moved by 0.3% of the gap on average, the relaxation energies by 1.5% of their mean and the barriers by 5% of theirs. In narrower gaps those were 1.3%, 7% and 27%, the last mostly in a few cases. Cross-sections typically moved under twofold, but at worst by over 10⁵ (in Ge). By the later, fuller set of those repeats, about one in nine distances between the minima, and one in seven Huang–Rhys factors, moved by 10% or more. Searching 26 crossings in all coordinates changed their barriers by about 20% of their mean, and lowered 5 by over 0.1 eV. In a small cell, VASP's HSE06 repeated 172 sums of the two relaxation energies to 0.3% of their mean in the wider gaps, and to 0.5% in the narrower. In one more it ended in another electronic state, and was 55% higher. A barrier that rests on an extended curve is rough. Searching 61 defects again, with three times the random moves, found a lower state at 7 of their 183 stable charges (4%).", "definitions": "Q is the mass-weighted distance along the straight line from the higher charge's minimum (x = 0) to the lower's (x = 1). A charge's relaxation energy is its energy at the other's structure above its own minimum. Its phonon energy is from the cell's curvature along Q about that minimum, and its Huang–Rhys factor counts the phonons in its relaxation. A barrier on the curves is the least classical energy at which the two states meet, with the carrier at its band's edge. Tunnelling or a crossing off the line can make a real activation energy far lower, and a repulsive centre's field adds to it. Marcus's is (released − λ)²/4λ, for the mean relaxation energy λ, where the two are within twofold. A capture is inverted if it releases more than the final charge's relaxation energy. Light's energies are vertical ones, between the level and that band's edge. They're given where they lie in the gap and both charges keep the carrier on the defect, and don't show that it glows. A width is at half height, for a Gaussian. It takes one vibration along the line for all those in the cell, and so is narrower than they would give wherever soft and stiff ones both take part. A cross-section is for direct capture by many phonons alone, into one final structure, and is the coefficient over √(3kT/m), with the density-of-states mass. It leaves out capture through excited or hydrogen-like states, other vibrations, Auger capture and light, so a real one can be far larger. The carrier is taken to be in its band, though many oxides trap holes by themselves. A host's atom between the sites, with an empty site beside it, has sometimes just swung aside by about 1 Å, with its bonds whole. A small v is a vacancy.", "notes_with_values_in_HSE06_unless_they_name_another_method": ["In this host HSE06 traps a hole with no defect, about 0.11 eV from its band's edge. So a defect binds one only by as much as its level is deeper than that.", "Some of these results are doubtful; see the notes after them."], "band_gap_eV": {"HSE06": 5.72, "DD-r²SCAN": 6.58, "HISS": 6.58, "r²SCAN": 4.59}, "level_above_valence_band_eV": {"HSE06": 5.65, "DD-r²SCAN": 6.17, "HISS": 6.42, "r²SCAN": 4.77}, "distance_between_the_minima_u½Å": {"HSE06": 2.35, "DD-r²SCAN": 2.5, "HISS": 2.49, "r²SCAN": 2.07}, "longest_move_of_an_atom_Å": {"HSE06": 0.2, "DD-r²SCAN": 0.2, "HISS": 0.2, "r²SCAN": 0.18}, "part_of_each_relaxation_energy_from_ions_beyond_the_cell_eV": 0.28, "states": [{"charge": 0, "net_spin_μB": 0, "structure_in_HSE06": "One F lies 0.47 Å from a 3-fold site of O, with 1 H at 2.13 Å, 3 Hf at 2.15 to 2.28 Å and 5 O at 2.52 to 2.64 Å. One H lies between the sites, with 2 Hf at 2.00 to 2.07 Å, 1 F at 2.13 Å and 3 O at 2.18 to 2.26 Å. Those two atoms are 2.13 Å apart.", "relaxation_energy_eV": {"HSE06": 1.02, "DD-r²SCAN": 1.12, "HISS": 1.14, "r²SCAN": 0.84}, "phonon_energy_meV": {"HSE06": 33, "DD-r²SCAN": 33, "HISS": 34, "r²SCAN": 33}, "Huang_Rhys_factor": {"HSE06": 26.0, "DD-r²SCAN": 29.0, "HISS": 29.0, "r²SCAN": 20.0}}, {"charge": -1, "net_spin_μB": 1, "structure_in_HSE06": "One F lies 0.51 Å from a 3-fold site of O, with 1 H at 2.14 Å, 3 Hf at 2.18 to 2.27 Å and 6 O at 2.51 to 2.74 Å. One H lies between the sites, with 2 Hf at 2.00 to 2.05 Å, 1 F at 2.14 Å and 3 O at 2.20 to 2.26 Å. Those two atoms are 2.14 Å apart.", "relaxation_is_a_rough_one_from_an_extended_curve_in": "HSE06, DD-r²SCAN, HISS and r²SCAN", "relaxation_energy_eV": {"HSE06": 0.77, "DD-r²SCAN": 0.89, "HISS": 0.91, "r²SCAN": 0.67}, "phonon_energy_meV": {"HSE06": 29, "DD-r²SCAN": 30, "HISS": 31, "r²SCAN": 23}, "Huang_Rhys_factor": {"HSE06": 20.0, "DD-r²SCAN": 24.0, "HISS": 24.0, "r²SCAN": 20.0}}], "electron_capture": {"reaction": "F_O–H_i(0) + e⁻ → F_O–H_i(-1)", "centre": "neutral", "energy_released_eV": {"HSE06": 0.07, "DD-r²SCAN": 0.41, "HISS": 0.15, "r²SCAN": -0.19}, "barrier_rests_on_an_extended_curve_in": "HSE06, DD-r²SCAN, HISS and r²SCAN", "barrier_on_the_curves_eV": {"DD-r²SCAN": 0.07}, "Marcus's_barrier_eV": {"HSE06": 0.19, "DD-r²SCAN": 0.09, "HISS": 0.19, "r²SCAN": 0.3}, "absorbed_light_that_frees_the_carrier_eV": {"HSE06": 1.09, "DD-r²SCAN": 1.53, "HISS": 1.3, "r²SCAN": 0.65}, "direct_multiphonon_cross_section_at_300_K_cm²": {"HSE06": 1.3e-16, "DD-r²SCAN": 9.9e-15, "HISS": 1.8e-16, "r²SCAN": 8e-19}, "its_range_among_the_hybrids_in_decades": 1.9, "in_HSE06": {"coupling_eV_per_u½Å": 0.087, "coupling_taken_at": "F_O–H_i(-1)", "Sommerfeld_factor_at_300_K": 1.0, "coefficient_at_300_K_cm³_per_s": 1.2e-09, "cross_section_cm²": {"150 K": 5.6e-18, "450 K": 5.3e-16}, "its_activation_energy_near_300_K_eV": 0.1}}, "hole_capture": {"reaction": "F_O–H_i(-1) + h⁺ → F_O–H_i(0)", "centre": "attractive", "energy_released_eV": {"HSE06": 5.65, "DD-r²SCAN": 6.17, "HISS": 6.42, "r²SCAN": 4.77}, "barrier_on_the_curves_eV": {"HSE06": "over 2.5", "DD-r²SCAN": "over 2.5", "HISS": "over 2.5", "r²SCAN": "over 2.5"}, "Marcus's_barrier_eV": {"HSE06": "over 2.5", "DD-r²SCAN": "over 2.5", "HISS": "over 2.5", "r²SCAN": "over 2.5"}, "emitted_light_eV": {"HSE06": 4.63, "DD-r²SCAN": 5.05, "HISS": 5.28, "r²SCAN": 3.93}, "its_width_at_0_K_eV": {"HSE06": 0.54, "DD-r²SCAN": 0.55, "HISS": 0.56, "r²SCAN": 0.53}, "doubts_on_the_cross_section": "In HSE06 the capture releases over three times its relaxation energy, where one vibration gives far too little, and other routes usually take over. An attractive centre often captures much faster through its hydrogen-like states.", "direct_multiphonon_cross_section_at_300_K_cm²": {"HSE06": "under 1e-24", "DD-r²SCAN": "under 1e-24", "HISS": "under 1e-24", "r²SCAN": "under 1e-24"}, "in_HSE06": {"coupling_eV_per_u½Å": 0.014, "coupling_taken_at": "F_O–H_i(-1)", "Sommerfeld_factor_at_300_K": 15.0}}, "agreement_between_methods": {"the_level_lies": {"in the gap's upper half": "HSE06, DD-r²SCAN and HISS", "outside the gap": "r²SCAN"}, "the_lower_barrier_on_the_curves_is": {"the electron's": "HSE06, DD-r²SCAN, HISS and r²SCAN"}, "the_electron's_capture_is": {"not inverted": "HSE06, DD-r²SCAN, HISS and r²SCAN"}, "the_hole's_capture_is": {"inverted": "HSE06, DD-r²SCAN, HISS and r²SCAN"}, "range_of_λ_among_the_hybrids_as_percent_of_its_mean": 13}, "atoms_in_HSE06": {"orbital_that_takes_the_carrier": "By Löwdin's projections at x = 0.5 and one k-point, which can make like atoms differ, it has 25% on Hf3 (mostly d), 21% on Hf7 (mostly d) and 10% on Hf8 (mostly d), and 18% on the half of the atoms that is furthest from the defect.", "bonds_and_near_distances_that_change_most_Å_from_0_to_-1": ["Hf3–Hf7 3.41 → 3.25", "Hf6–O9 2.285 → 2.141", "Hf5–H1 2.523 → 2.589", "Hf3–O8 2.031 → 2.094", "O10–Hf7 2.135 → 2.198", "Hf7–O12 2.045 → 2.107", "O9–Hf7 2.187 → 2.242"], "columns": "atom | place at x = 0, in Å from the defect's middle | move to x = 1, in Å | moments at x = 0 and 1, in μB | Bader charges likewise", "nearest_atoms": ["F1 | 0.68 -0.39 -0.72 | 0.00 -0.04 -0.02 | 0.00 0.01 | -0.82 -0.82", "H1 | -0.68 0.39 0.72 | 0.05 -0.01 0.04 | 0.00 0.00 | -0.54 -0.55", "Hf1 | -0.84 -1.57 0.34 | 0.01 -0.01 0.01 | 0.00 0.00 | 2.72 2.72", "Hf2 | -1.21 0.54 2.71 | 0.00 -0.01 0.01 | 0.00 0.00 | 2.72 2.71", "Hf3 | 2.21 1.04 -0.23 | 0.05 -0.06 0.03 | 0.00 0.27 | 2.77 2.58", "O1 | -2.57 -0.57 1.23 | 0.00 0.01 -0.01 | 0.00 0.00 | -1.40 -1.40", "O2 | -1.94 2.09 1.42 | 0.00 -0.01 0.00 | 0.00 0.00 | -1.40 -1.40", "O3 | -0.14 -1.16 2.27 | -0.05 -0.04 0.04 | 0.00 0.00 | -1.35 -1.35", "Hf4 | -0.38 0.59 -2.49 | 0.02 0.00 0.01 | 0.00 0.00 | 2.78 2.78", "O4 | 0.82 -0.91 -3.18 | 0.01 0.00 -0.01 | 0.00 0.00 | -1.35 -1.35", "Hf5 | -2.96 0.96 -0.20 | 0.00 0.00 0.00 | 0.00 0.00 | 2.77 2.77", "O5 | 1.35 1.63 -2.08 | 0.02 -0.01 0.00 | 0.00 0.00 | -1.37 -1.37", "O6 | -1.81 -0.54 -1.41 | 0.00 0.01 0.00 | 0.00 0.00 | -1.41 -1.41", "O7 | 0.91 -2.67 0.52 | -0.02 -0.03 0.02 | 0.00 0.00 | -1.36 -1.36", "O8 | 0.94 2.45 0.47 | 0.02 0.02 0.01 | 0.00 0.01 | -1.36 -1.37", "O9 | 2.73 -0.47 1.17 | -0.17 -0.06 0.08 | 0.00 0.05 | -1.41 -1.47", "Hf6 | 1.67 -2.07 2.41 | -0.01 0.00 0.02 | 0.00 0.03 | 2.76 2.75", "Hf7 | 4.33 -1.61 0.19 | -0.04 0.09 0.03 | 0.00 0.24 | 2.77 2.60", "O10 | 3.65 -3.07 -1.21 | -0.01 0.01 0.00 | 0.00 0.01 | -1.41 -1.41", "O11 | 5.50 -0.09 -0.52 | 0.09 -0.05 -0.08 | 0.00 0.03 | -1.36 -1.37", "Hf8 | 3.88 0.54 2.81 | -0.02 0.01 -0.04 | 0.00 0.12 | 2.77 2.70", "O12 | 6.04 -2.69 0.47 | 0.00 0.02 0.00 | 0.00 0.01 | -1.36 -1.36"]}, "curves_in_HSE06": {"columns": "x | Q in u½Å | the cell's energy in eV above its own minimum, of F_O–H_i(0) | of F_O–H_i(-1). Brackets mark a point that the curve leaves out, as one charge's electrons are changing their state there or before it, and a dash one that wasn't obtained.", "points": ["-1.91 | -4.50 | 2.601 | (2.715)", "-1.40 | -3.30 | 1.399 | (1.543)", "-0.91 | -2.15 | 0.598 | (0.767)", "-0.44 | -1.03 | 0.138 | (0.327)", "0.00 | 0.00 | 0.000 | (0.194)", "0.25 | 0.59 | 0.046 | (0.190)", "0.50 | 1.18 | 0.183 | 0.114", "0.75 | 1.77 | 0.414 | 0.032", "1.00 | 2.35 | 0.739 | 0.000", "1.53 | 3.61 | 1.756 | 0.178", "1.96 | 4.62 | 2.904 | 0.619", "2.42 | 5.70 | 4.442 | 1.413", "2.89 | 6.80 | 6.376 | 2.611"]}, "repeats": {"HSE06_in_96_sites_at_one_k_point": {"note": "A relaxation energy is a rough one, from an extended curve.", "level_above_valence_band_eV": 5.68, "distance_u½Å": 2.45, "relaxation_energies_eV": [1.03, 0.8], "barriers_eV": {"hole": "over 2.5"}}}, "host_crystal": {"primitive_cell_Å": ["5.1136 0.0000 -0.0068", "0.0000 5.1816 0.0000", "-0.8647 0.0000 5.2237"], "supercell_matrix": [[-1, 2, -1], [1, 2, 1], [2, -1, -1]], "nearest_image_Å": 12.4, "means_over_directions_in_r²SCAN": {"optical_permittivity": 4.55, "static_permittivity": 17.6, "mean_longitudinal_optical_phonon_meV": 83}, "masses_of_one_band_and_valley_in_HSE06": {"electron": {"density_of_states": 1.6, "harmonic_mean": 1.3}, "hole": {"density_of_states": 3.1, "harmonic_mean": 2.7}}}, "notes_on_the_results": {"notes_with_values_in_HSE06_unless_they_name_another_method": ["F_O–H_i(-1) is never the lowest charge (a negative U), by at least 0.11 eV: 0 and -2 are equal at 5.54 eV from the valence band's edge, though their lowest states and its own aren't all on one kind of site.", "In r²SCAN the level lies outside the gap, so one of the two charges would give up its carrier to a band."]}, "run_times": ["HSE06 relaxation and search for lower electronic states in our DFT code, 3 runs (145 atoms): 29 to 47 s each on one H200.", "HSE06 in our DFT code: both charges' relaxations, the points of both curves, and the searches for lower electronic states, 2 runs (97 to 145 atoms): 149 to 274 s each on one H200.", "HSE06 relaxation of the perfect supercell, and band edges in the primitive cell, in our DFT code, 2 runs (96 to 144 atoms): 12 to 19 s each on one H200.", "HSE06 electron–phonon couplings with the band edges in our DFT code (145 atoms): 105 s on one H200.", "DD-r²SCAN in our DFT code: both charges' relaxations, the points of both curves, and the searches for lower electronic states (145 atoms): 319 s on one H200.", "DD-r²SCAN relaxation of the perfect supercell, and band edges in the primitive cell, in our DFT code (144 atoms): 26 s on one H200.", "HISS in our DFT code: both charges' relaxations, the points of both curves, and the searches for lower electronic states (145 atoms): 275 s on one H200.", "HISS relaxation of the perfect supercell, and band edges in the primitive cell, in our DFT code (144 atoms): 49 s on one H200.", "r²SCAN in our DFT code: both charges' relaxations, the points of both curves, and the searches for lower electronic states (145 atoms): 798 s on 32 vCPUs (AMD EPYC).", "r²SCAN relaxation of the perfect supercell, and band edges in the primitive cell, in our DFT code (144 atoms): 21 s on 32 vCPUs (AMD EPYC)."]}